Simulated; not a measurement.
{"formula": "CaSc3Rh4", "space_group": "R-3m", "property": "surface energy and work function", "of": {"face": "(0 1 -1 2)", "terminations": ["CaSc, with 2 Rh at 0.93 Å beneath it as cut", "2 Rh, with 2 Sc at 0.94 Å beneath it as cut"]}, "method": {"name": "r²SCAN on a slab", "program": "dft", "known_error": "In our r²SCAN tests, work functions were 0.2 eV too low on average and up to 0.7 (37 faces of 16 crystals), and five elements' mean surface energies within 21% of measurement; compounds' are untested."}, "notes": ["The surface stress is rough: in our test on one face of a metal, it went from 0.8 to 1.9 N/m with the mesh and the thickness.", "The cut breaks 21.9 Sc–Rh (2.71 to 2.83 Å), 13.7 Rh–Rh (3.15 to 3.24 Å), 10.9 Ca–Rh (2.85 to 2.91 Å), 8.2 Ca–Sc (3.26 Å) and 8.2 Sc–Sc (3.24 Å) bonds per nm², for the two new faces together.", "The slab's two sides differ, so its energy and stress are their means, and any pair of numbers is in the order of the terminations.", "The slab is bare and stoichiometric. A learned potential (PET-OMat) chose its cut and starting positions, from which r²SCAN relaxed it, with its middle held. A reconstruction may have been missed, and no other thickness was tried."], "values": {"mean_surface_energy_J_per_m2": 1.78, "work_function_eV": [2.62, 4.17], "mean_tensile_surface_stress_averaged_over_directions_N_per_m": 2.5, "outer_atoms_move_out_from_slab_middle_A": [{"Sc": -0.15, "Ca": 0.3}, {"Rh": -0.31}]}, "structure": {"cell": {"a": 4.587, "c": 22.587}, "sites": [["Ca", "3a", 0, 0, 0], ["Sc", "3b", 0, 0, 0.5], ["Sc", "6c", 0, 0, 0.249], ["Rh", "6c", 0, 0, 0.1288], ["Rh", "6c", 0, 0, 0.3798]], "relaxed_in": "r²SCAN", "starting_structure": "a calculated one from the Alexandria database", "slab": {"atoms": 24, "thickness_A": 11.2, "surface_cell": {"a": 4.59, "b": 7.98, "gamma": 90.0}}}, "ground_state": {"method": "r²SCAN", "program": "dft", "energy_above_hull_meV_per_atom": 34, "magnetic_order": "none"}, "notes_on_the_results": {"notes": ["Another cut of this face gives 1.75 J/m²."]}, "run_times": {"this_property": ["The learned potential PET-OMat, first guess at the structure, which DFT may not use (8 atoms): 14 s on 4 vCPUs (AMD EPYC).", "The learned potential PET-OMat, screening and relaxations of candidate slabs, 3 runs (at most 112 atoms): from 44 s (1 face) to 2.4 min (15 faces) on 16 vCPUs (AMD EPYC), summing to 4.1 min.", "r²SCAN relaxation in a fixed cell, 6 runs (cell with vacuum): from 10 s (16 atoms, 64 k-points, 4 steps) to 60 s (48 atoms, 24 k-points, 5 steps) on 16 vCPUs (AMD EPYC), summing to 3.3 min.", "r²SCAN single point, 3 runs: from 71 s (16 atoms, 144 k-points, cell with vacuum) to 2.7 min (8 atoms, 1,428 k-points) on 4 vCPUs (Intel Xeon), summing to 5.3 min.", "r²SCAN single point, 8 runs: from 22 s (8 atoms, 1,512 k-points) to 96 s (24 atoms, 84 k-points, cell with vacuum) on 16 vCPUs, summing to 6.1 min.", "Together these used 4.0 vCPU-hours.", "These runs were for 6 cuts of its faces together."]}}